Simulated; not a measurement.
{"formula": "YIrSn2", "space_group": "Cmcm", "property": "Bader charges", "method": {"name": "r²SCAN, with Bader's analysis of the density", "program": "our DFT code", "known_error": "In our tests on over 100 crystals, our DFT code's and VASP's mean charges of an element differed by 0.01 e in the median, and by about 0.3 e at most, in perchlorates, where our DFT code's match a calculation with all the electrons."}, "notes": ["A Bader charge is not an oxidation state: in a salt it's usually smaller, and in an alloy it also counts how the atoms share the space.", "Our own script averages the atoms' charges, and gives any maximum of the density on a bond between two like atoms of a non-metal or metalloid to those atoms.", "Electrons between the atoms, as in an electride, count as an atom's unless the density has a maximum there.", "The values leave out spin–orbit coupling."], "structure": {"cell": {"a": 4.384, "b": 10.763, "c": 7.409}, "sites": [["Y", "4c", 0, 0.0736, 0.25], ["Ir", "4c", 0, 0.7973, 0.25], ["Sn", "8f", 0, 0.3596, 0.0434]], "relaxed_in": "r²SCAN", "starting_structure": "a calculated one from the Alexandria database"}, "values": {"mean_charges_e": {"Y": 1.68, "Ir": -1.65, "Sn": -0.01}, "mean_basin_volumes_Å3": {"Y": 16.2, "Ir": 25.3, "Sn": 22.9}}, "ground_state": {"method": "r²SCAN", "program": "our DFT code", "energy_above_hull_meV_per_atom": 33, "magnetic_order": "none"}, "run_times": {"this_property": ["Our DFT code, r²SCAN single point with Bader charges (8 atoms, 540 k-points): 66 s on 4 vCPUs (Intel Xeon)."]}}